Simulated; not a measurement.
{"formula": "NbCoSn", "space_group": "F-43m", "property": "piezoelectric response", "method": {"name": "r²SCAN, from the Berry phases and stresses of strained cells, the Born charges and the vibrations at Γ, at 0 K", "program": "our DFT code", "known_error": "In our tests of r²SCAN on three crystals like wurtzite, d₃₃ was 2 to 20% from the measured one, and a soft crystal's coefficients, or those whose electrons' and atoms' parts largely cancel, can be much further off."}, "notes": ["The coefficients are the independent ones of one domain, in Voigt's notation, with x along a and y in the plane of a and b. e is for a held strain, and d for a free crystal. Both change sign in the inverted crystal.", "The values leave out spin–orbit coupling.", "The remaining notes are on the crystal's structure and ground state.", "In an intermetallic compound, boride, carbide or silicide of a transition metal, the gap in r²SCAN can be too wide as well as too narrow."], "caution": "The crystal's structure or ground state is in some doubt; see the notes after the results.", "values": {"largest_longitudinal_e_C_per_m2": 1.79, "largest_longitudinal_d_pC_per_N": 12.5, "largest_shear_d_pC_per_N": 21.6, "size_of_hydrostatic_d_pC_per_N": 0.0, "largest_longitudinal_g_mV_m_per_N": 37.1, "largest_thickness_coupling_k2_percent": 3.8, "largest_shear_thickness_coupling_k2_percent": 10.0, "largest_clamped_film_e31f_C_per_m2": 2.02, "largest_harvesting_figure_GPa": 12.9, "e_C_per_m2": {"e14": -1.55}, "d_pC_per_N": {"d14": -21.6}, "elastic_constants_GPa": {"C11": 318, "C12": 95.1, "C44": 71.7}}, "structure": {"cell": {"a": 5.93}, "sites": [["Nb", "4a", 0, 0, 0], ["Co", "4c", 0.25, 0.25, 0.25], ["Sn", "4b", 0.5, 0.5, 0.5]], "relaxed_in": "r²SCAN", "starting_structure": "a calculated one from the Materials Project"}, "ground_state": {"method": "r²SCAN", "program": "our DFT code", "energy_above_hull_meV_per_atom": 0, "magnetic_order": "none"}, "repeats": [{"of": "piezoelectricity", "report": ["VASP relaxed the crystal again, and strained it with its atoms held, for the stress, the forces and the Berry phase in r²SCAN. Its vibrations at Γ and Born charges then give the atoms' shifts and what they add. The electronic permittivity, on which k² and g rest in part, is our DFT code's.", "Piezoelectric stress coefficient: e₁₄ = −1.58 C/m². Strain coefficient, for a free crystal: d₁₄ = −22.1 pC/N. In the same axes, an inverted copy of the crystal has the opposite sign.", "Elastic constants, with the atoms free and no field: C₁₁ = 314, C₁₂ = 90.1 and C₄₄ = 71.5 GPa.", "The longitudinal e is largest in size along [111], at −1.82 C/m². Of that, −0.59 comes from the electrons with the atoms held, and −1.23 from the atoms' shifts, to which the vibration at 255 cm⁻¹ (78% Co, 12% Nb and 10% Sn, by kinetic energy) gives −1.46.", "A plate's most nearly longitudinal thickness vibration has a coupling k² of up to 4.0%, with the plate's normal along [111]. Along it, the static permittivity with the cell held is 34.4, and the stiffness against stretching is 260 GPa. A shear thickness vibration's k² is up to 10.2%, with the normal along [110]. Its motion is along (x, y, z) = (0.00, 0.00, 1.00), with an e of 1.58 C/m² in size and a stiffness at zero field of 71.5 GPa. The static permittivity along that normal is 34.4.", "In a film that its substrate holds in the plane, the transverse coefficient e₃₁,f, which is the charge on its faces for a stretch in the plane, is up to 2.04 C/m² in size, with the film's normal along (x, y, z) = (0.41, 0.41, 0.82). With that normal, e₃₁,f is +2.04 C/m² for a stretch along (x, y, z) = (0.71, −0.71, 0.00), against +0.63 for one across that. Of the +2.04, +0.66 comes from the electrons with the atoms held, and +1.38 from the atoms' shifts, to which the vibration at 255 cm⁻¹ (78% Co, 12% Nb and 10% Sn, by kinetic energy) gives +1.64. The harvesting figure e₃₁,f²/ε is up to 13.0 GPa, with the normal along (x, y, z) = (0.41, 0.41, 0.81), where the film's relative permittivity is 36.2.", "In size, the largest longitudinal d is 12.7 pC/N, along [111]. The largest voltage coefficient g of a plate with electrodes on its faces, which is d over the free crystal's permittivity, both along its normal, is 37.5 mV m/N, along [111]. The largest shear coefficient of any cut is 22.1 pC/N in size, with the field along [001], and the shear in the plane normal to the field. The crystal isn't polar, so an equal pressure on all sides gives no polarisation.", "The repeat of the piezoelectricity took the electronic permittivity from our DFT code, so it doesn't test that."], "run_times": {"this_calculation": ["The learned potential PET-OMat, finite-difference Hessian to precondition DFT's relaxation (3 atoms): 16 s on 4 vCPUs (AMD EPYC)."]}}], "notes_on_the_results": {"notes": ["The longitudinal e is largest in size along [111], at −1.79 C/m². Of that, −0.58 comes from the electrons with the atoms held, and −1.21 from the atoms' shifts, to which the vibration at 254 cm⁻¹ (78% Co and 12% Nb, by kinetic energy) gives −1.42.", "A plate's most nearly longitudinal thickness vibration has a coupling k² of up to 3.8%, with the plate's normal along [111]. Along it, the static permittivity with the cell held is 34.2, and the stiffness against stretching is 265 GPa. A shear thickness vibration's k² is up to 10.0%, with the normal along [110]. Its motion is along (x, y, z) = (0.00, 0.00, 1.00), with an e of 1.55 C/m² in size and a stiffness at zero field of 71.7 GPa. The static permittivity along that normal is 34.2.", "In a film that its substrate holds in the plane, the transverse coefficient e₃₁,f, which is the charge on its faces for a stretch in the plane, is up to 2.02 C/m² in size, with the film's normal along (x, y, z) = (0.41, 0.41, 0.81). With that normal, e₃₁,f is +2.02 C/m² for a stretch along (x, y, z) = (0.71, −0.71, 0.00), against +0.65 for one across that. Of the +2.02, +0.66 comes from the electrons with the atoms held, and +1.36 from the atoms' shifts, to which the vibration at 254 cm⁻¹ (78% Co and 12% Nb, by kinetic energy) gives +1.60. The harvesting figure e₃₁,f²/ε is up to 12.9 GPa, with the normal along (x, y, z) = (0.41, 0.41, 0.81), where the film's relative permittivity is 36.0.", "In size, the largest longitudinal d is 12.5 pC/N, along [111]. The largest voltage coefficient g of a plate with electrodes on its faces, which is d over the free crystal's permittivity, both along its normal, is 37.1 mV m/N, along [111]. The largest shear coefficient of any cut is 21.6 pC/N in size, with the field along [001], and the shear in the plane normal to the field. The crystal isn't polar, so an equal pressure on all sides gives no polarisation.", "The remaining notes are on the crystal's structure and ground state.", "Learned potentials relaxed some other structures of this formula and put them higher, and DFT didn't calculate them, so one may still be lower."]}, "run_times": {"this_property": ["Our DFT code, r²SCAN DFPT Γ-point phonons, permittivity and Born charges with their ground state (3 atoms, 7×7×7 k-mesh, further k-points of its own for the field's response): 35 s on 4 vCPUs (Intel Xeon Platinum 8259CL).", "Our DFT code, r²SCAN single point with Berry-phase polarisation, 3 runs (3 atoms, 8×8×8 k-mesh): 5 to 10 s each on 4 vCPUs, summing to 22 s.", "Together these used 3.8 vCPU-minutes."]}}